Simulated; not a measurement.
{"formula": "Mn2SiO4", "space_group": "Pnma", "property": "pair of antisites", "of": {"defect": "Mn and Si on each other's sites", "charge": 0}, "method": {"name": "r²SCAN+U (U = 1.7 eV on Mn) supercell, relaxed in a fixed cell", "program": "dft", "known_error": "It wasn't checked against measurement; in our tests larger cells changed it by up to 0.52 eV, and may change it by more where the two atoms aren't neighbours or leave their sites."}, "notes": ["Two nearby atoms of unlike elements, from among Mn and Si, were exchanged in an antiferromagnetic supercell of 112 atoms that repeats every 11.6 Å, and all atoms were relaxed in the fixed cell.", "Only the neutral defect was calculated, though in a crystal with a gap a charged one may cost less.", "An element's sites are numbered in the order in which the structure lists them.", "The remaining notes are on the crystal's structure and ground state.", "In our tests on oxides of divalent Mn or Ni, the gap in r²SCAN with a U was mostly too narrow, by up to 1.8 eV.", "r²SCAN+U can choose the wrong magnetic order, or give one to a crystal that really has none."], "caution": "Some of these results are doubtful; see the notes after them.", "structure": {"cell": {"a": 10.586, "b": 6.273, "c": 4.903}, "sites": [["Mn", "4a", 0, 0, 0], ["Mn", "4c", 0.219, 0.25, 0.486], ["Si", "4c", 0.4034, 0.25, 0.9269], ["O", "4c", 0.0467, 0.25, 0.7105], ["O", "4c", 0.4063, 0.25, 0.2575], ["O", "8d", 0.164, 0.5415, 0.2867]], "relaxed_in": "r²SCAN+U (U = 1.7 eV on Mn)", "starting_structure": "a measured one from the Crystallography Open Database"}, "values": {"energy_to_exchange_two_nearby_atoms_eV": 3.11}, "ground_state": {"method": "r²SCAN+U", "program": "dft", "energy_above_hull_meV_per_atom": 0, "magnetic_order": "antiferromagnetic"}, "notes_on_the_results": {"notes": ["The cheapest pair is Mn1–Si (2.81 Å), whose exchange takes 3.11 eV.", "The mean distance to the atoms that were nearest to each site goes from 2.21 to 1.88 Å with Si on Mn1's site (6 O, which end at 1.69 to 2.34 Å) and from 1.64 to 2.04 Å with Mn on Si's site (4 O, which end at 1.90 to 2.17 Å). Those atoms are each site's nearest before the swap, and needn't be so afterwards. The distances that shorten by 0.4 Å or more, to under 3.6 Å, are 3 O–Si from 2.21 to 1.73 Å, 1 Mn–O from 4.07 to 3.37 Å, 1 O–Si from 3.84 to 3.43 Å, 2 O–O from 3.59 to 2.58 Å, 2 O–O from 3.00 to 2.58 Å, 1 O–O from 3.18 to 2.69 Å and 4 more, which may include new bonds. In all, 2 O move by 0.7 to 0.8 Å.", "The exchanged atoms' moments: Mn +3.8 μB, against −4.3 on its own site. Each is counted in a sphere whose size follows the atom's shortest bond, so part of a change can come from that. It has a net moment of 10.00 μB. The crystal's gap in r²SCAN+U is 2.80 eV, and the swap leaves no level deep in it, and no free electrons or holes. Its filled levels lie up to about 0.3 eV above the valence band.", "With a U, electrons can settle in several states. Those beside the swap weren't fully searched, and no start moved an electron between atoms, so a lower state may have been missed.", "A learned potential (PET-OMat) gave DFT its first guesses, and found no other low minimum by pushing the atoms around this pair, leaving aside any in which it goes back. Also relaxed: Mn2–Si (2.91 Å), 0.87 eV higher."]}, "run_times": {"this_property": ["The learned potential PET-OMat, relaxations of a supercell with an antisite pair (112 atoms, 2 defect positions): 97 s on 16 vCPUs (AMD EPYC).", "r²SCAN+U relaxation in a fixed cell, 4 runs (112 atoms, 4 k-points, spin-polarised): from 45 s (7 steps) to 75 s (6 steps) on 16 vCPUs (AMD EPYC), summing to 3.8 min.", "r²SCAN+U relaxation in a fixed cell (112 atoms, 4 k-points, spin-polarised, 5 steps): 7 s on one H100 GPU.", "r²SCAN+U single point, 2 runs (112 atoms, 4 k-points, spin-polarised): 1.7 to 2.4 min each on 4 vCPUs (Intel Xeon 6975P-C).", "r²SCAN+U single point (112 atoms, 16 k-points, spin-polarised): 2.3 min on 16 vCPUs (AMD EPYC).", "r²SCAN+U single point, 2 runs (28 atoms, spin-polarised): 14 s (16 k-points) and 46 s (64 k-points) on 4 vCPUs.", "Together these used 2.4 vCPU-hours and 7 s of an H100.", "Its runs, timed or not, include those on the perfect crystal."]}}